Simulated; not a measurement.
{"formula": "Ag4ZnF6", "space_group": "P4/mnc", "property": "spin–orbit splittings at the band edges", "method": {"name": "r²SCAN with spin–orbit coupling", "program": "dft", "known_error": "In our tests on 11 semiconductors with no atom heavier than tellurium, r²SCAN's split-off energies were typically 5% under the measured ones (in Carrier and Wei, arXiv:cond-mat/0403409), while its gaps are usually too narrow, and its spin splittings have had only one test against measurement (Sakano et al., arXiv:1205.3005)."}, "notes": ["The bands, and so the gap, were made self-consistent with spin–orbit coupling, with no atom moved.", "The crystal has an inversion, which with time reversal keeps every level twofold, so no band's spins are split.", "The remaining notes are on the crystal's structure and ground state.", "r²SCAN puts Cu's and Ag's filled d levels too high, so such a compound's gap is typically 1 to 2 eV too narrow, and can close."], "structure": {"cell": {"a": 6.556, "c": 7.083}, "sites": [["Ag", "8g", 0.1509, 0.6509, 0.25], ["Zn", "2a", 0, 0, 0], ["F", "4e", 0, 0, 0.2787], ["F", "8h", 0.1049, 0.2964, 0]], "relaxed_in": "r²SCAN", "starting_structure": "a calculated one from the Alexandria database"}, "values": {"r²SCAN_gap_without_the_coupling_eV": 1.12, "r²SCAN_gap_with_the_coupling_eV": 1.05, "valence_top_at": "Γ", "conduction_bottom_at": "Γ", "valence_spin_splitting_meV": 0, "valence_spin_splitting_coefficient_α_eV_Å": 0, "conduction_spin_splitting_meV": 0, "conduction_spin_splitting_coefficient_α_eV_Å": 0}, "ground_state": {"method": "r²SCAN", "program": "dft", "energy_above_hull_meV_per_atom": 54, "magnetic_order": "none"}, "notes_on_the_results": {"notes": ["Without the coupling, neither edge is a threefold level that lies clear of the other bands, so no split-off energy is given."]}, "run_times": {"this_property": ["r²SCAN+SOC single point with band energies (22 atoms, 36 k-points, with a search for the band edges over many further k-points): 16 s on 16 vCPUs (AMD EPYC)."]}}